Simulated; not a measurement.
{"formula": "BiCoRuO6", "space_group": "P312", "property": "magnetic ordering temperature, exchange couplings and magnons", "method": {"name": "r²SCAN linear response, with a classical Monte Carlo", "program": "The DFT code and UppASD 6.0.2"}, "notes": ["These values belong to the calculated collinear order, which may well not be the real one, and another order would have others.", "The spins are turned slightly, with all the electrons free to relax, and the energy is mapped on E = −Σ J e·e over pairs of unit vectors, so a positive J favours parallel spins.", "The response leaves out the U with which the crystal was relaxed.", "The Curie–Weiss temperature is much rougher than an ordering temperature, and can have the wrong sign where couplings compete.", "A coupling's neighbours are the number of such pairs that an atom of its first site has, on average.", "The values leave out spin–orbit coupling.", "The remaining notes are on the crystal's structure and ground state.", "The magnetic orders were compared without spin–orbit coupling, which is strong on Ru, and can change which is lowest.", "r²SCAN+U can choose the wrong magnetic order, or give one to a crystal that really has none."], "caution": "Some of these results are doubtful; see the notes after them.", "values": {"curie_temperature_K": 160, "mean_field_temperature_K": 181, "curie_weiss_temperature_K": 181, "model_keeps_the_order": true, "magnon_bandwidth_meV": 62, "spin_wave_stiffness_meV_Å2": 366, "exchange_stiffness_pJ_per_m": 2.9, "mean_spins_with_what_they_induce_μB": {"Ru": 2.05}, "chief_couplings": [{"pair": "Ru–Ru", "distance_Å": 4.77, "neighbours": 2, "J_meV": 0.14}, {"pair": "Ru–Ru", "distance_Å": 5.03, "neighbours": 6, "J_meV": 1.47}, {"pair": "Ru–Ru", "distance_Å": 6.93, "neighbours": 12, "J_meV": 2.58}, {"pair": "Ru–Ru", "distance_Å": 8.71, "neighbours": 6, "J_meV": 0.73}, {"pair": "Ru–Ru", "distance_Å": 9.54, "neighbours": 2, "J_meV": 0.85}, {"pair": "Ru–Ru", "distance_Å": 9.93, "neighbours": 12, "J_meV": -0.12}, {"pair": "Ru–Ru", "distance_Å": 10.79, "neighbours": 6, "J_meV": 0.21}, {"pair": "Ru–Ru", "distance_Å": 10.79, "neighbours": 6, "J_meV": 0.14}, {"pair": "Ru–Ru", "distance_Å": 14.32, "neighbours": 2, "J_meV": -0.14}]}, "structure": {"cell": {"a": 5.029, "c": 4.772}, "sites": [["Bi", "1a", 0, 0, 0], ["Co", "1d", "1/3", "2/3", 0.5], ["Ru", "1f", "2/3", "1/3", 0.5], ["O", "6l", 0.0054, 0.3737, 0.2796]], "relaxed_in": "r²SCAN+U (U = 2.3 eV on Co)", "starting_structure": "a calculated one from the Alexandria database"}, "ground_state": {"method": "r²SCAN+U", "program": "dft", "energy_above_hull_meV_per_atom": 9, "magnetic_order": "ferromagnetic"}, "notes_on_the_results": {"notes": ["An oxide or a halide without a gap is often a false metal, whose couplings can be far from the real crystal's.", "In this calculation it is a metal. The moment on Co (0.12 μB) counts as induced, and not as a spin. Induced moments are by Hirshfeld's partitioning.", "All of one atom's couplings add up to: Ru +46.7 meV. The model fades them out between 12 and 24 Å, and each sum is of the faded ones, though the chief couplings are given whole.", "In the model this order is stable against every small turn, so no spiral, canting or other order lies lower.", "The magnons are from linear spin-wave theory without anisotropy. Their stiffness is the geometric mean of three principal values that run from 330 to 440 meV Å². The higher magnons would be broadened by the electrons' spin flips.", "The response is on a k-mesh of 1,100 points, with a smearing of 0.1 eV.", "A metal's distant couplings converge slowly. In our test on 142 metals of up to 16 atoms, by the force theorem, a k-mesh 1.5 times as fine, with the couplings faded out by 36 Å, changed the mean-field temperature by a median 1%. It changed those stiffnesses and magnon speeds that we would give as values by a median 3%, and one in ten by over 14%, and it reversed the order's stability against small turns in 9 of the metals.", "The remaining notes are on the crystal's structure and ground state.", "The crystal comes out as a metal with its U, which suits insulators: a U favours moments, and an order of charges or orbitals that would open a gap can be missed."]}, "run_times": {"this_property": ["r²SCAN single point (9 atoms, 150 k-points, spin-polarised, light settings): 21 s on 4 vCPUs (AMD EPYC).", "r²SCAN single point with exchange couplings (9 atoms, 1,100 k-points, spin-polarised): 16 min on 8 vCPUs (Intel Xeon).", "UppASD, classical Heisenberg Monte Carlo temperature scan with the model's ground state and spin waves (1 spin and 287 couplings per cell, supercells of some thousands of spins): 3.4 min on 2 vCPUs (AMD EPYC).", "Together these used 2.2 vCPU-hours."]}}